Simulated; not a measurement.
{"step": "SiH4* + Cl* → SiH3* + HCl*", "covered_by": "Cl*, 6 in the cell, or 5.7 a nm²", "face": "δ-Ni₂Si(100)", "about": "Part of a network of reactions for the thermal atomic layer deposition of Ni2Si on itself. The slab was cut from the crystal at rev-vdW-DF2's lattice (a = 5.016, b = 3.715, c = 7.040 Å), and is 6.9 Å thick, with its lowest 44% of atoms held and Ni outermost. In rev-vdW-DF2 it had the lowest surface energy, by only 1 to 3%, of 57 endings of 9 low-index faces that aren't polar, each in its smallest cell, at chemical potentials midway between those of the film's equilibria with its two neighbouring solids. In rev-vdW-DF2's tests of this slab with Cl, CO and an adatom, a finer k-mesh than the energies' moved an energy of adsorption by up to 0.007 eV (0.5%), a wider cell (where the site was the same) by 0.009 eV (0.7%), and more held layers by 0.07 eV (5.0%), where the percentages are of those energies' mean size. The film is taken to be this form of the crystal, though it may grow in another, or be amorphous.", "method": "Plane-wave PAW DFT in our DFT code. rev-vdW-DF2 made the structures and vibrations, from starts that learned potentials proposed, and r²SCAN+rVV10, optB88-vdW and RPBE are single points on those structures. optB88-vdW is close kin to rev-vdW-DF2, so their agreement shows little. RPBE has no dispersion, so it binds large fragments too weakly, to the slab and to each other. A star marks what is adsorbed. Energies are electronic, with no zero-point energy unless they say so. PET-MAD ran with D3 dispersion. The slab is Ni48Si24, with its lowest 32 atoms held, in a cell of 1.05 nm² by 22.5 Å, with a dipole correction. Its k-mesh is 2×2 shifted for structures and 3×3 for energies, which are extrapolated from a Gaussian smearing of 0.2 eV. Each energy had a search for lower electronic states. rev-vdW-DF2's also tested for a magnet, and the other methods have spin only where it found one. In a bond or a structure the slab's atoms are marked (s) and the layer's (l), and z is from the slab's highest atom under the layer alone. Atoms count as bonded within 1.22 times the sum of their covalent radii plus 0.1 Å, and hollows of different stacking aren't told apart. Wavenumbers are with the slab held still, so by the reduced mass the stretch of a bond to one of its atoms is too low, by up to about half where that atom is much the lighter. The layer is held still too, so the stretch of a heavy atom's bond to one of its light atoms can be several times too low. The layer's copies are spectators, and whatever the equation names is added to them. Every structure has that same count, which stay whole on the slab but are arranged anew, and its energy is taken against the layer alone, as its own search arranged it, which needn't be the lowest way. What is added can squeeze the spectators into the rest of a small cell, which can cost more than on a wide face at this coverage. Only a metal atom that is added, bare or in a complex, may bond to spectators, and not if one of its ligands is their like. Any other bond to one counts as another species, and so as another step. Whether such a layer would form, or last at a process's temperature, isn't tested here. Each reactant and product is at its lowest found, in a cell of its own with the whole layer. But SiH4* was sought by landing the free molecule, so a lower form may lie behind a barrier. A path may pass through such a form, and the values still count from the given one.", "the_layer_alone_in_rev-vdW-DF2": {"copies_by_their_bonds": {"Cl to 2 Ni": 4, "Cl to 1 Ni and 1 Si": 2}}, "search": "The learned potential PET-MAD began 18 scans and 40 guesses with the bonds half made, tried tops in 96 further arrangements of the spectators, and refined the lowest. DFT tried 3 of its lowest paths, and a lower one may exist. Moves between sites, of the spectators too, are taken to be faster than the step.", "known_errors": ["Against 15 barriers of small molecules on Ru, Rh, Ir and NiAl, derived from measurements (three are those of functionals that match molecular beams, one of them RPBE), the mean absolute error was 0.41 eV (46% of the mean size) in rev-vdW-DF2, 0.50 (55%) in r²SCAN+rVV10, 0.35 (39%) in optB88-vdW and 0.16 (18%) in RPBE. On average rev-vdW-DF2 put the 7 from the gas 0.56 eV (77%) too low, the 5 splittings on the surface 0.29 eV (31%) too low and the 3 recombinations 0.28 eV (22%) too high. In rev-vdW-DF2, 29 differences between them of over 0.2 eV (0.87 on average) were 58% off, and 86% had the right sign. So rev-vdW-DF2 missed our pass mark (0.2 eV and 25%, with differences under 50% off and 85% right in sign). RPBE met it. Trends between faces are barely tested. No measured case had a halogen, a precursor or a large ligand, or was on Mo or a silicide.", "That check is of clean faces. Among spectators only two values were checked, water's binding among O on Ru and CO's barrier to burning among O on Rh (with 0.44 of a layer, against the measured 0.5), and the mean absolute error was 0.18 eV (20% of the mean size) in rev-vdW-DF2, 0.33 (37%) in r²SCAN+rVV10, 0.18 (21%) in optB88-vdW and 0.27 (30%) in RPBE. These are too few for a pass.", "A lower arrangement may exist. A fragment that is no step's reactant has seldom had such a start.", "Of 161 random states and tops on covered faces, a search twice as long from another seed found one lower by over 0.1 eV for 29 (18%), by 1.12 eV at most, and only a higher one for 25. It found one for 1 of the 2 that had none.", "In 14 random cases with no spin in the narrower cells, VASP's r²SCAN+rVV10 gave the saddles' heights over their two ends within 0.008 eV of this program's on average (1.0% of their mean size), and 0.04 eV at worst."], "outcome": "The top is a saddle that was converged on DFT's forces, with a negative curvature along its mode. DFT relaxations from its two sides gave the structures before and after it. Those could stop at 0.05 eV/Å, so either may be a shelf and no true minimum.", "top_above_the_reactants_eV": {"covered": {"rev-vdW-DF2": 1.57, "r²SCAN+rVV10": 1.84, "optB88-vdW": 1.57, "RPBE": 1.57, "range": "0.27 eV, 16% of their mean size (0.27 eV without RPBE)"}, "clean": {"rev-vdW-DF2": 1.02, "r²SCAN+rVV10": 1.17, "optB88-vdW": 1.04, "RPBE": 1.01}}, "top_above_the_products_eV": {"covered": {"rev-vdW-DF2": 1.26, "r²SCAN+rVV10": 1.44, "optB88-vdW": 1.26, "RPBE": 1.34, "range": "0.18 eV, 14% of their mean size (0.18 eV without RPBE)"}}, "reaction_energy_eV": {"covered": {"rev-vdW-DF2": 0.32, "r²SCAN+rVV10": 0.4, "optB88-vdW": 0.31, "RPBE": 0.23, "range": "0.17 eV, 54% of their mean size (0.09 eV without RPBE)", "signs": "agree"}}, "rise_of_the_top_from_the_clean_face_eV": {"rev-vdW-DF2": 1.16, "r²SCAN+rVV10": 1.22, "optB88-vdW": 1.09, "RPBE": 1.5, "range": "0.41 eV, 33% of their mean size (0.13 eV without RPBE)", "signs": "agree"}, "rates": {"about": "By transition-state theory, at kT/h over the highest in free energy of the top and the two sides, with no tunnelling, diffusion or count of equivalent paths. Where two fragments meet, a constant is per site, and is to be multiplied by both coverages. The adsorbate's atoms vibrate harmonically on a rigid slab, with imaginary modes and those under 50 cm⁻¹ raised to that, which understates the entropy of what is loosely bound. They leave out the layer's own vibrations and the entropy of its arrangements.", "°C": [200, 300, 400], "forward": {"rev-vdW-DF2_zero_point_change_to_the_top_eV": -0.11, "rev-vdW-DF2_prefactor_over_the_top_at_300_°C_per_s": "1.8e+13", "log10_rate_constant_per_s": {"rev-vdW-DF2": [-2.4, 0.4, 2.4], "r²SCAN+rVV10": [-5.2, -1.9, 0.4], "optB88-vdW": [-2.3, 0.5, 2.4], "RPBE": [-2.4, 0.4, 2.4], "range": [2.9, 2.4, 2.0], "range_without_RPBE": [2.9, 2.4, 2.0]}}, "backward": {"rev-vdW-DF2_zero_point_change_to_the_top_eV": -0.1, "rev-vdW-DF2_prefactor_over_the_top_at_300_°C_per_s": "1.1e+13", "log10_rate_constant_per_s": {"rev-vdW-DF2": [0.7, 2.9, 4.5], "r²SCAN+rVV10": [-1.2, 1.3, 3.1], "optB88-vdW": [0.6, 2.9, 4.4], "RPBE": [-0.2, 2.2, 3.8], "range": [1.9, 1.6, 1.4], "range_without_RPBE": [1.9, 1.6, 1.4]}}}, "in_rev-vdW-DF2": {"apart": {"SiH4*": "Si to 2 Ni; H to 1 Ni (×2)", "Cl*": "Cl to 2 Ni", "HCl*": "Cl to 1 Ni", "SiH3*": "Si to 2 Ni; H to 1 Ni"}, "along_the_path": {"before": {"eV_against_the_top_on_the_structures_mesh": -0.85, "parting_Si1–H5_Å": 1.63, "forming_H5–Cl6_Å": 2.66, "bonded": "Si to 2 Ni; H to 1 Ni (×2); Cl to 1 Ni and 1 Si"}, "top": {"eV_against_the_top_on_the_structures_mesh": 0.0, "parting_Si1–H5_Å": 2.05, "forming_H5–Cl6_Å": 1.56, "bonded": "Si to 2 Ni; H to 1 Ni (×2)"}, "after": {"eV_against_the_top_on_the_structures_mesh": -0.27, "parting_Si1–H5_Å": 2.77, "forming_H5–Cl6_Å": 1.32, "bonded": "Si to 2 Ni; H to 1 Ni"}}, "at_the_top": {"bonds_to_the_slab_Å": {"Si1–Ni(s)": [2.25, 2.44], "H3–Ni(s)": [1.61], "H5–Ni(s)": [1.71]}, "own_bonds_Å": {"Si1–H2": 1.49, "Si1–H3": 1.62, "Si1–H4": 1.49, "H5–Cl6": 1.56}, "bader_charge_e": 0.01, "bader_charges_e": {"Si1": 2.0, "H2": -0.61, "H3": -0.51, "H4": -0.61, "H5": 0.11, "Cl6": -0.37}, "work_function_eV": {"the_layer_alone": 5.86, "with_it": 5.76}, "wavenumbers_cm-1": "370i 54 125 129 179 225 289 303 411 530 571 703 890 928 1383 1529 2164 2181", "to_the_nearest_spectators_Å": ["H3–Cl(l) 2.57", "H4–Cl(l) 2.85", "H2–Cl(l) 2.85"], "structure_Å": "Si1 0.00 0.00 1.62; H2 0.92 -0.81 2.46; H3 1.04 1.09 1.01; H4 -0.86 0.88 2.46; H5 -1.40 -1.48 1.41; Cl6 -2.40 -2.53 1.99; Ni(s) 0.76 0.81 -0.55; Ni(s) -0.94 -1.00 -0.17; Cl(l) 2.78 2.93 1.43; Cl(l) -2.54 2.95 1.47; Cl(l) 3.08 -2.38 1.47"}}, "notes_on_the_results": {"doubts": ["In rev-vdW-DF2 2 of 5 starts of HCl* didn't stay as they were. The lowest of those bonded to a spectator, or changed or pushed off one, 0.16 eV above the given state."]}, "run_times": ["a search for a fragment's layers with the learned potential PET-MAD (86 atoms): 2,637 s on 16 vCPUs (AMD EPYC).", "anneals by molecular dynamics, and relaxations with a learned potential, and not DFT (78 atoms): 63 s on one shared H100.", "relaxations with a learned potential, and not DFT (78 atoms): 1 s on one shared H100.", "rev-vdW-DF2 relaxation of a slab in our DFT code, 4 runs (78 atoms): 54 to 76 s each on 16 vCPUs (AMD EPYC).", "rev-vdW-DF2 single point on a slab in our DFT code, with a search for lower electronic states, 3 runs (78 to 84 atoms): 32 to 285 s each on 16 vCPUs (AMD EPYC, Intel Xeon).", "a search for a fragment's poses with the learned potential PET-MAD (77 atoms): 276 s on 16 vCPUs (AMD EPYC).", "a search for a step's saddles with the learned potential PET-MAD, 2 runs (78 to 84 atoms): 1,819 to 2,697 s each on 16 vCPUs (AMD EPYC, Intel Xeon).", "a search for a fragment's poses among spectators with the learned potential PET-MAD (83 atoms): 571 s on 16 vCPUs (Intel Xeon).", "rev-vdW-DF2 search for a saddle and its ends in our DFT code, with the learned potential PET-MAD choosing the steps (84 atoms): 746 s on 16 vCPUs (Intel Xeon).", "r²SCAN+rVV10 single point on a slab in our DFT code, with a search for lower electronic states, 2 runs (78 to 84 atoms): 123 to 183 s each on 16 vCPUs (AMD EPYC).", "optB88-vdW single point on a slab in our DFT code, with a search for lower electronic states, 2 runs (78 to 84 atoms): 41 to 60 s each on 16 vCPUs (AMD EPYC, Intel Xeon).", "RPBE single point on a slab in our DFT code, with a search for lower electronic states, 2 runs (78 to 84 atoms): 47 to 54 s each on 16 vCPUs (AMD EPYC, Intel Xeon).", "rev-vdW-DF2 force constants of an adsorbate by finite differences in our DFT code (84 atoms): 363 s on 16 vCPUs (AMD EPYC)."]}